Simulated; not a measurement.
{"formula": "LaBiCu2O2S2", "space_group": "P4mm", "property": "point defect", "of": {"defect": "Mn on Cu's site"}, "method": {"name": "r²SCAN supercell at one k-point, searched from several starting structures in PBEsol, corrected for its size, and set against HSE06's band edges", "program": "VASP 6.6.1, with our DFT code for the band edges and the permittivity, and pydefect 0.10.1 for the correction", "known_error": "Twenty-nine levels of Ti to Cu, nearly all in tetrahedral semiconductors, were 0.2 eV from measured ones on average, but both in gaps of over 3.5 eV were 0.8 too high; formation energies were 0.5 eV off for Schottky and Frenkel pairs, nearly all in halides, and a like calculation of neutral oxygen vacancies was 0.8 eV off."}, "notes": ["Charges from +4 to 0 were calculated, in a supercell of 64 atoms whose images lie 11.1 Å apart. There, at one mean-value k-point, away from Γ, VASP relaxed 27 defect structures with PBEsol, and then, with r²SCAN, the best at each charge that the defect held. A relaxation stops, often at its first step in the second functional, once it is predicted to gain under 4 meV more in the first or 8 meV in the second, and that gain is counted. One that runs out of steps may have up to 50 meV left. The size correction (after Kumagai and Oba) uses a static permittivity of 22 to 44 by axis.", "Where Mn has a partly filled d or f shell, its levels are less sure, since r²SCAN misplaces such a shell.", "Only the nearest neighbours are listed, so longer bonds may be left out.", "The remaining notes are on the crystal's structure and ground state.", "r²SCAN binds monovalent Cu in oxides too weakly against divalent Cu and the metal, by about 0.1 eV for each Cu atom in our test against measurement. So it makes Cu₂O unstable against CuO and Cu, though the real one is stable.", "The ground state's two gaps alone don't show whether spin–orbit coupling has inverted the bands.", "r²SCAN puts Cu's and Ag's filled d levels too high, so such a compound's gap is typically 0.6 to 1.1 eV too narrow, and can close.", "With spin–orbit coupling a gap in r²SCAN is usually too narrow, unless the bands are inverted, so it needn't be nearer the real one than the gap without."], "caution": "Some of these results are doubtful; see the notes after them.", "structure": {"cell": {"a": 3.924, "c": 8.579}, "sites": [["La", "1a", 0, 0, 0], ["Bi", "1b", 0.5, 0.5, 0.2965], ["Cu", "2c", 0.5, 0, 0.6567], ["O", "2c", 0.5, 0, 0.1614], ["S", "1a", 0, 0, 0.5071], ["S", "1b", 0.5, 0.5, 0.8286]], "relaxed_in": "r²SCAN", "starting_structure": "a calculated one from the Open Quantum Materials Database"}, "values": {"host_band_gap_eV": 1.42, "stable_charges": [1, 0], "further_charges_may_be_stable": true, "transition_levels": [{"charges": "+1/0", "above_valence_band_eV": null, "below_conduction_band_eV": null}], "formation_energy_with_fermi_level_at_valence_band_top_eV": {"+1": 0.16, "0": null}, "formation_energy_with_fermi_level_in_mid_gap_eV": 0.87, "growth_for_these_energies": {"favours_the_defect": "most", "chemical_potentials_from_elements_at_0_K_eV": {"Mn": -2.04, "Cu": 0.0}, "in_equilibrium_with": ["elemental Bi", "elemental Cu", "solid BiCuOS from OQMD", "solid LaCuOS from the Materials Project", "solid BiCuS₂ from the Materials Project", "solid LaMnO₃ from the Materials Project"]}, "unpaired_electrons": {"+1": 5}}, "ground_state": {"method": "r²SCAN", "program": "our DFT code", "energy_above_hull_meV_per_atom": 2, "magnetic_order": "none"}, "notes_on_the_results": {"notes": ["Aligned by the mean electrostatic potential, HSE06's valence-band top lies 0.66 eV below r²SCAN's, and its conduction-band bottom 0.01 eV above r²SCAN's, whose gap is 0.75 eV with the supercell's settings. These values leave out spin–orbit coupling, which narrows the ground state's gap by 0.22 eV. Unless it is said below, a deep level stays put while those edges move, so its depth changes by that edge's shift.", "The level (+1/0) isn't given: a further electron may well be held like the one before it, but this method can't show how deeply. It isn't known whether the defect can turn negative.", "At a charge of +1, with five unpaired electrons and 91% of the atoms' spin on one Mn, it has 4 S at 2.37 to 2.44 Å and 4 Cu at 2.83 to 2.86 Å, where Cu had 4 S at 2.34 to 2.45 Å and 4 Cu at 2.77 Å.", "These energies put the crystal 2 meV per atom above its competing phases of other formulas, which is within the functional's error, so it is taken as level with them, which narrows the chemical potentials' range or fixes them.", "These further numbers aren't settled. By r²SCAN's own states, at +4, +3, +2, +1 and 0, (+1/0) lies 1.75 eV inside the conduction band. A carrier in a wide orbital is counted from its band edge there, and moves with it from r²SCAN to HSE06. The energy of so spread an electron depends on the cell. At its one k-point, the perfect crystal's lowest empty level lies 0.55 eV above the conduction-band bottom.", "These numbers aren't settled, and are only for information. With the Fermi level at the valence-band top, the formation energy came out at 1.58 eV or less at a charge of 0. A bound isn't a run's energy, but that of the next charge with a weakly bound carrier added.", "With the Fermi level at the valence-band top, the formation energy is 2.60 eV at a charge of +4 and 2.14 eV at +2. By these runs those charges are never stable, and in a larger cell the defect may not keep them.", "O₂ is taken as no richer than at 1000 K and 1 bar, and all else is at 0 K. Elemental Mn is taken as antiferromagnetic, body-centred cubic δ-Mn. That came out below α-Mn, the real form at room temperature, in the collinear magnetic orders that we calculated."]}, "run_times": {"this_property": ["Our DFT code, r²SCAN single point, 2 runs (8 atoms): 11 s (64 k-points) and 16 s (294 k-points) on 4 vCPUs (Intel Xeon).", "Our DFT code, HSE06 single point (8 atoms, 128 k-points): 41 s on 16 vCPUs (Intel Xeon).", "Our DFT code, r²SCAN single point with band energies (8 atoms, 128 k-points, bands at 4 k-points): 11 s on 4 vCPUs (Intel Xeon).", "Our DFT code, r²SCAN DFPT Γ-point phonons, permittivity and Born charges with their ground state (8 atoms, 294 k-points, further k-points of its own for the field's response): 53 s on 16 vCPUs (AMD EPYC).", "pydefect, finite-size charge corrections, 28 runs: 2 to 4 s each on 4 vCPUs, summing to 70 s.", "Its runs, timed or not, include those on the perfect crystal, and any on an element, but not those behind its hull of competing phases."]}}